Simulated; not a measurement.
{"formula": "Fe2RhCu", "space_group": "P4/mmm", "property": "orbital make-up of the electronic states", "method": {"name": "r²SCAN, with Löwdin's projections of the states", "program": "our DFT code", "known_error": "In our tests on 61 crystals, our DFT code and VASP agreed within 0.05 eV on a centre and 1 point on a share nine times in ten, but another choice of orbitals often changes a share by 10 to 60% of itself, and typically moves a centre by 0.1 eV, or by 0.3 for an early metal's d and 0.7 for a metal's p."}, "notes": ["Our DFT code projects the states on free atoms' orbitals, made orthogonal by Löwdin's method, and our own script averages over energy, so counts and shares are approximate.", "A shell's centre is the mean energy of the middle 80% of its filled states, over all its element's atoms, and its marks are the means around their 10% and 90% points. Its count includes its share of the bonds, so a formally empty shell has one too.", "Energies are from the Fermi level, and states are counted down to −12 eV. A shell may have gaps between its marks, so its centre is a mean and needn't be a level. Weight in a distant band can pull a mark far out, and the centre too.", "Densities of states are of both spins, and are converged to about 5%, except beside narrow peaks and in dips. Those at the Fermi level are averaged over about 0.1 eV, so beside a steep edge they take in its tail.", "The rest of the states lies in shells that aren't named, such as most elements' outer s, or in no orbital, as between the atoms. Most metals' empty p shells aren't projected on, so their neighbours' counts and shares take in part of that weight.", "The remaining notes are on the crystal's structure and ground state.", "r²SCAN puts the magnetic metals Cr, Fe and Co too low in energy beside many of their compounds, so one that has been made can seem unstable, most of all where that element is among its competing phases.", "r²SCAN can give a metal moments that are too large, or that the real one lacks, and can choose the wrong order."], "caution": "The crystal's structure or ground state is in some doubt; see the notes after the results.", "structure": {"cell": {"a": 3.673, "c": 3.718}, "sites": [["Fe", "2e", 0, 0.5, 0.5], ["Rh", "1a", 0, 0, 0], ["Cu", "1c", 0.5, 0.5, 0]], "relaxed_in": "r²SCAN", "starting_structure": "a calculated one from the Alexandria database"}, "values": {"filled_shells": {"Fe 3d": {"electrons_per_atom": 6.6, "centre_eV": -3.0, "lower_mark_eV": -5.0, "upper_mark_eV": -0.7}, "Rh 4d": {"electrons_per_atom": 8.5, "centre_eV": -2.78, "lower_mark_eV": -5.1, "upper_mark_eV": -1.0}, "Cu 3d": {"electrons_per_atom": 9.7, "centre_eV": -3.17, "lower_mark_eV": -4.6, "upper_mark_eV": -1.7}}, "states_at_the_fermi_level_per_eV_per_atom": 0.58, "mean_states_per_eV_per_atom_in_ranges_from_the_fermi_level": {"−1.5 to 0 eV": 1.08, "−0.3 to 0 eV": 0.68, "0 to 0.3 eV": 0.55, "0 to 1.5 eV": 0.64}, "shares_at_the_fermi_level_percent": {"Fe 3d": 57, "Rh 4d": 15, "Cu 3d": 6, "the rest": 22}, "states_at_the_fermi_level_per_eV_per_atom_of_its_element": {"Fe 3d": 0.67, "Rh 4d": 0.36, "Cu 3d": 0.13}}, "ground_state": {"method": "r²SCAN", "program": "our DFT code", "energy_above_hull_meV_per_atom": 104, "magnetic_order": "ferromagnetic"}, "notes_on_the_results": {"notes": ["Within 1.5 eV of the Fermi level the density of states, per eV and atom and averaged over about 0.1 eV, is highest (1.58) at −1.30 eV. Within 1.5 eV of the Fermi level it is lowest (0.40) at +0.65 eV.", "The remaining notes are on the crystal's structure and ground state.", "The ground state leaves out spin–orbit coupling, which is strong on Rh, and can change or remove the moments, and with them the order and any gap."]}, "run_times": {"this_property": ["Our DFT code, r²SCAN single point with density of states (4 atoms, 10×10×10 k-mesh, 18×18×18 k-mesh for the density of states, spin-polarised): 81 s on 4 vCPUs (Intel Xeon)."]}}